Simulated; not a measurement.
{"material": "HfO2 with Gd on 3.12% of the cation sites and Nb on 3.12% of the cation sites, stress-free", "wanted": "its permittivity, stiffness and piezoelectric constants", "series": ["Fluorite oxides with 1 Gd on cation sites and 1 Nb on cation sites, in a cell of 32 formula units, stress-free: the host changes", "HfO2 with 1 X on cation sites and 1 Nb on cation sites, in a cell of 32 formula units, stress-free: the element X changes", "HfO2 with n Gd on cation sites and n Nb on cation sites, in a cell of 32 formula units, stress-free: the number n changes"], "method": "Plane-wave PAW DFT in our DFT code, at 0 K, in a neutral periodic cell of 32 formula units, Hf30GdNbO64, with a smooth cutoff centred at 570 eV (510 in HSE06). Structures were searched with the learned potential PET-MAD, and relaxed on the forces of r²SCAN+rVV10. The cations are in one fixed quasi-random arrangement. The search for the tetragonal phase leans against forms in which Hf and Zr lose their eighth bond, so such a form can lie lower. The cell's edges are relaxed and its angles held, but for the monoclinic one. The 4f shell of Gd is held in the core. Values in r²SCAN, PBEsol, LDA and HSE06 are each relaxed again in that functional, on its own lattice. Gaps are between the last filled and the first empty level on four k-points that include Γ, after a search for lower electronic states. Optical permittivities and Born charges are by perturbation theory, on k-points that our DFT code refines. The ions' harmonic response, the stiffness and the Berry phases are by finite differences on the k-point (¼, ¼, ¼), and in HSE06 on those four points.", "definitions": "Permittivities are relative and at fixed strain, stiffnesses are at fixed field, and piezoelectric constants are the proper ones. All are those of one domain, with no part from moving walls, hopping defects or a change of phase. Axes 1, 2 and 3 are x, y and z, which lie along or near each cell's a, b and c. In the polar phase a is the long axis, and c points along the polarisation as counted from the fluorite structure. The tetragonal phase has a cell like the fluorite's, and its fourfold axis is that of its largest shift, which is usually a. d33f is along c, with the plane across it clamped. A mean is a third of the trace. The effective polar frequency is that at which one vibration with all the Born charges' strength would give the ions' part of the permittivity. The shifts are means along axis 3, for a field or a strain along it, and linearity is tested only there. Coordinations are Hoppe's effective ones.", "known_errors": ["Mean errors of r²SCAN+rVV10 against measurements at room temperature, with marks that were set beforehand: monoclinic and polar fluorites' static permittivity, 17% on 4 values (mark 25%); bulk yttria-stabilised zirconia's static permittivity, 21% on 4 values (mark 20%) and 44% on 1 change with doping, which misses; doped tetragonal and cubic films' static permittivity, 41% on 6 values (mark 25%), which misses; yttria-stabilised zirconia's optical permittivity, 9% on 1 value (mark 10%).", "For HfO2 and its alloys alone, the sizes were off by these amounts: static permittivity −31 to +145% (8 values).", "For ZrO2 and its alloys alone, the sizes were off by these amounts: static permittivity −11 to +27% (6 values); optical permittivity +9% (1 value).", "Laboratories differ by up to about half on these permittivities. Stiffnesses, piezoelectric constants, strained films and uncompensated vacancies weren't checked against measurements.", "Against denser k-meshes, in one or two doped cells, the semilocal permittivities, stiffnesses and e33 moved by 0.2% at most, and the shears' e by under 2%, but the one k-point splits tetragonal HfO2's two equal principal values by up to 6%.", "In 16 polar cells VASP, along our DFT code's patterns of shifts, differed on average by 2.9% in the ions' part of ε33, 3.7% in e33 and 0.6% in C33.", "In 3 doped hafnias, the standard deviation between two or three quasi-random arrangements was 0 to 2% in the monoclinic phase's mean static permittivity, 1 to 5% in the polar one's, 18 to 39% in the tetragonal one's and 7 to 43% in e33.", "In 5 doped zirconias, the standard deviation between two or three quasi-random arrangements was 0 to 1% in the monoclinic phase's mean static permittivity, 1 to 10% in the polar one's, 2 to 7% in the tetragonal one's and 3 to 32% in e33."], "phases": {"polar orthorhombic (Pca2₁)": {"mean_static_permittivity": {"r²SCAN+rVV10": 21.6, "r²SCAN": 22.4, "PBEsol": 23.0, "LDA": 21.7, "HSE06": 21.6}, "static_permittivity_11_22_33": {"r²SCAN+rVV10": [19.3, 23.5, 22.1], "r²SCAN": [19.8, 24.5, 22.9], "PBEsol": [20.6, 25.5, 23.0], "LDA": [19.5, 24.1, 21.5], "HSE06": [19.0, 23.5, 22.3]}, "mean_optical_permittivity": {"r²SCAN+rVV10": 4.78, "r²SCAN": 4.76, "PBEsol": 5.19, "LDA": 5.21, "HSE06": 4.45}, "e33_C_per_m2": {"r²SCAN+rVV10": -1.45, "r²SCAN": -1.34, "PBEsol": -1.38, "LDA": -1.51, "HSE06": -1.35}, "e31_C_per_m2": {"r²SCAN+rVV10": -1.71, "r²SCAN": -2.02, "PBEsol": -1.67, "LDA": -1.36, "HSE06": -2.09}, "e32_C_per_m2": {"r²SCAN+rVV10": -1.51, "r²SCAN": -1.53, "PBEsol": -1.45, "LDA": -1.4, "HSE06": -1.49}, "e15_C_per_m2": {"r²SCAN+rVV10": -0.24, "r²SCAN": -0.31, "PBEsol": -0.24, "LDA": -0.17, "HSE06": -0.34}, "e24_C_per_m2": {"r²SCAN+rVV10": 0.67, "r²SCAN": 0.67, "PBEsol": 0.72, "LDA": 0.74, "HSE06": 0.58}, "d33_pm_per_V": {"r²SCAN+rVV10": -2.2, "r²SCAN": -1.6, "PBEsol": -2.1, "LDA": -2.7, "HSE06": -1.7}, "d31_pm_per_V": {"r²SCAN+rVV10": -3.0, "r²SCAN": -4.3, "PBEsol": -3.0, "LDA": -1.7, "HSE06": -4.8}, "d32_pm_per_V": {"r²SCAN+rVV10": -1.9, "r²SCAN": -1.7, "PBEsol": -1.9, "LDA": -1.8, "HSE06": -1.5}, "d15_pm_per_V": {"r²SCAN+rVV10": -2.5, "r²SCAN": -3.5, "PBEsol": -2.7, "LDA": -1.7, "HSE06": -3.8}, "d24_pm_per_V": {"r²SCAN+rVV10": 7.0, "r²SCAN": 7.1, "PBEsol": 8.1, "LDA": 7.9, "HSE06": 6.0}, "d33f_pm_per_V": {"r²SCAN+rVV10": -3.67, "r²SCAN": -3.35, "PBEsol": -3.63, "LDA": -3.85, "HSE06": -3.35}, "C11_C22_C33_GPa": {"r²SCAN+rVV10": [396, 411, 396], "r²SCAN": [369, 409, 399], "PBEsol": [379, 392, 380], "LDA": [420, 412, 393], "HSE06": [359, 415, 405]}, "C23_C13_C12_GPa": {"r²SCAN+rVV10": [133, 116, 154], "r²SCAN": [131, 107, 141], "PBEsol": [130, 115, 149], "LDA": [139, 133, 170], "HSE06": [131, 101, 137]}, "C44_C55_C66_GPa": {"r²SCAN+rVV10": [96, 96, 138], "r²SCAN": [94, 90, 133], "PBEsol": [89, 89, 130], "LDA": [94, 99, 141], "HSE06": [97, 88, 132]}, "Hill_bulk_and_shear_moduli_GPa": {"r²SCAN+rVV10": [223, 118], "r²SCAN": [215, 114], "PBEsol": [215, 110], "LDA": [234, 117], "HSE06": [212, 115]}, "gap_eV": {"r²SCAN+rVV10": 3.53, "r²SCAN": 3.53, "PBEsol": 3.12, "LDA": 3.13, "HSE06": 4.76}, "lattice_constants_A": {"r²SCAN+rVV10": [5.239, 5.027, 5.053], "r²SCAN": [5.256, 5.039, 5.068], "PBEsol": [5.236, 5.026, 5.05], "LDA": [5.189, 4.986, 5.006], "HSE06": [5.255, 5.042, 5.071]}, "what_explains_them_in_r²SCAN+rVV10": {"volume_per_cation_site_A3": 33.27, "density_g_per_cm3": 10.339, "by_element": {"Gd": {"coordination": 6.8, "bond_A": 2.283, "bader_charge_e": 2.21, "mean_born_charge_e": 4.06, "shift_against_O_pm_per_MV_per_cm": 0.82, "shift_against_O_pm_per_percent_of_strain": -1.83}, "Hf": {"coordination": 6.8, "bond_A": 2.132, "bader_charge_e": 2.73, "mean_born_charge_e": 5.22, "shift_against_O_pm_per_MV_per_cm": 0.69, "shift_against_O_pm_per_percent_of_strain": -1.04}, "Nb": {"coordination": 6.5, "bond_A": 2.046, "bader_charge_e": 2.88, "mean_born_charge_e": 6.15, "shift_against_O_pm_per_MV_per_cm": 0.69, "shift_against_O_pm_per_percent_of_strain": -0.95}, "O": {"coordination": 3.4, "bond_A": 2.129, "bader_charge_e": -1.36, "mean_born_charge_e": -2.61}}, "largest_shear_stress_that_the_held_shape_leaves_GPa": 0.2, "anions'_mean_polar_shift_A": 0.287, "effective_polar_frequency_per_cm": 307, "ions'_part_of_the_permittivity_33": {"linear": 17.4, "between fields of ±1 MV/cm": 17.4}, "with_the_ions_clamped": {"e33_C_per_m2": 0.63, "C33_GPa": 450}, "ions'_part_of_e33_C_per_m2": {"linear": -2.08, "between strains of ±0.5%": -2.08}}}, "tetragonal (P4₂/nmc)": {"mean_static_permittivity": {"r²SCAN+rVV10": 72.3, "PBEsol": 77.8, "LDA": 53.7, "HSE06": 78.9}, "static_permittivity's_principal_values": {"r²SCAN+rVV10": [17.8, 92.0, 107.1], "PBEsol": [19.0, 98.8, 115.7], "LDA": [19.3, 66.1, 75.9], "HSE06": [18.3, 93.7, 124.7]}, "mean_optical_permittivity": {"r²SCAN+rVV10": 4.79, "r²SCAN": 4.76, "PBEsol": 5.21, "LDA": 5.26, "HSE06": 4.48}, "Hill_bulk_and_shear_moduli_GPa": {"r²SCAN+rVV10": [195, 57]}, "gap_eV": {"r²SCAN+rVV10": 3.86, "r²SCAN": 3.89, "PBEsol": 3.44, "LDA": 3.37, "HSE06": 5.13}, "lattice_constants_A": {"r²SCAN+rVV10": [5.188, 5.06, 5.055], "r²SCAN": [5.217, 5.074, 5.068], "PBEsol": [5.178, 5.058, 5.052], "LDA": [5.109, 5.017, 5.01], "HSE06": [5.204, 5.072, 5.068]}, "share_of_Hf_and_Zr_with_eight_bonds_of_those_that_vacancies_allow": {"r²SCAN+rVV10": 1.0, "r²SCAN": 0.93, "PBEsol": 1.0, "LDA": 1.0, "HSE06": 0.93}, "no_value": {"r²SCAN": "It has a vibration that is unstable or too flat to judge, so nothing is given in which the ions move."}, "what_explains_them_in_r²SCAN+rVV10": {"volume_per_cation_site_A3": 33.18, "density_g_per_cm3": 10.369, "by_element": {"Gd": {"coordination": 7.7, "bond_A": 2.324, "bader_charge_e": 2.22, "mean_born_charge_e": 4.05, "shift_against_O_pm_per_MV_per_cm": 5.24}, "Hf": {"coordination": 6.6, "bond_A": 2.137, "bader_charge_e": 2.74, "mean_born_charge_e": 5.29, "shift_against_O_pm_per_MV_per_cm": 4.35}, "Nb": {"coordination": 4.2, "bond_A": 1.916, "bader_charge_e": 2.84, "mean_born_charge_e": 5.95, "shift_against_O_pm_per_MV_per_cm": 4.11}, "O": {"coordination": 3.2, "bond_A": 2.133, "bader_charge_e": -1.36, "mean_born_charge_e": -2.63}}, "anions'_mean_tetragonal_shift_along_a_b_c_A": [0.27, 0.05, 0.0], "effective_polar_frequency_per_cm": 154, "ions'_part_of_the_permittivity_33": {"linear": 98.0, "between fields of ±1 MV/cm": 105.5}}}, "monoclinic (P2₁/c)": {"mean_static_permittivity": {"r²SCAN+rVV10": 17.8, "r²SCAN": 18.2, "PBEsol": 18.8, "LDA": 17.9, "HSE06": 17.5}, "static_permittivity's_principal_values": {"r²SCAN+rVV10": [14.5, 18.7, 20.4], "r²SCAN": [14.9, 18.9, 20.8], "PBEsol": [15.3, 19.5, 21.6], "LDA": [14.5, 18.7, 20.7], "HSE06": [14.6, 18.1, 19.9]}, "mean_optical_permittivity": {"r²SCAN+rVV10": 4.64, "r²SCAN": 4.6, "PBEsol": 5.01, "LDA": 5.04, "HSE06": 4.3}, "Hill_bulk_and_shear_moduli_GPa": {"r²SCAN+rVV10": [183, 102]}, "gap_eV": {"r²SCAN+rVV10": 3.45, "r²SCAN": 3.4, "PBEsol": 3.01, "LDA": 3.06, "HSE06": 4.58}, "lattice_constants_A": {"r²SCAN+rVV10": [5.26, 5.096, 5.194], "r²SCAN": [5.3, 5.122, 5.191], "PBEsol": [5.274, 5.104, 5.185], "LDA": [5.217, 5.056, 5.15], "HSE06": [5.31, 5.135, 5.181]}, "what_explains_them_in_r²SCAN+rVV10": {"angles_deg": [90.0, 90.0, 99.2], "volume_per_cation_site_A3": 34.37, "density_g_per_cm3": 10.009, "by_element": {"Gd": {"coordination": 6.8, "bond_A": 2.273, "bader_charge_e": 2.19, "mean_born_charge_e": 3.99, "shift_against_O_pm_per_MV_per_cm": 0.45}, "Hf": {"coordination": 6.7, "bond_A": 2.127, "bader_charge_e": 2.72, "mean_born_charge_e": 5.16, "shift_against_O_pm_per_MV_per_cm": 0.51}, "Nb": {"coordination": 6.4, "bond_A": 2.043, "bader_charge_e": 2.88, "mean_born_charge_e": 6.13, "shift_against_O_pm_per_MV_per_cm": 0.58}, "O": {"coordination": 3.4, "bond_A": 2.127, "bader_charge_e": -1.36, "mean_born_charge_e": -2.57}}, "largest_shear_stress_that_the_held_shape_leaves_GPa": 0.4, "effective_polar_frequency_per_cm": 342, "ions'_part_of_the_permittivity_33": {"linear": 13.9, "between fields of ±1 MV/cm": 13.9}}}}, "changes": {"from": "HfO2, stress-free", "the polar phase's mean static permittivity": {"r²SCAN+rVV10": 0.7, "r²SCAN": 0.8, "PBEsol": 0.7, "LDA": 0.6, "HSE06": 0.8, "methods_agree_on_the_sign": "yes"}, "the polar phase's e33, in C/m²": {"r²SCAN+rVV10": -0.05, "r²SCAN": -0.07, "PBEsol": -0.04, "LDA": -0.04, "HSE06": -0.05, "methods_agree_on_the_sign": "yes"}, "the polar phase's d33 with its plane clamped, in pm/V": {"r²SCAN+rVV10": -0.25, "r²SCAN": -0.25, "PBEsol": -0.21, "LDA": -0.21, "HSE06": -0.24, "methods_agree_on_the_sign": "yes"}, "the tetragonal phase's mean static permittivity": {"r²SCAN+rVV10": -7.3, "PBEsol": -7.6, "LDA": -2.5, "HSE06": -2.4, "methods_agree_on_the_sign": "yes"}, "the monoclinic phase's mean static permittivity": {"r²SCAN+rVV10": 0.5, "r²SCAN": 0.6, "PBEsol": 0.6, "LDA": 0.4, "HSE06": 0.5, "methods_agree_on_the_sign": "yes"}}, "r²SCAN+rVV10_structure_of_the_polar_phase": {"cell_A": [[10.479, 0.0, 0.0], [0.0, 10.054, 0.0], [0.0, 0.0, 10.105]], "fractional_positions": {"Gd": "0.9886 0.9941 0.9997", "Hf": "0.9830 0.9913 0.4995; 0.0165 0.7576 0.7481; 0.0151 0.7591 0.2496; 0.9844 0.4910 0.0004; 0.9836 0.4905 0.5003; 0.0177 0.2576 0.7473; 0.0170 0.2606 0.2514; 0.7658 0.9895 0.7482; 0.7655 0.9920 0.2513; 0.7357 0.7608 0.0038; 0.7338 0.7587 0.4993; 0.7661 0.4917 0.2488; 0.7308 0.2579 0.0019; 0.7336 0.2581 0.4991; 0.4839 0.9910 0.9992; 0.4834 0.9923 0.5000; 0.5138 0.7584 0.7479; 0.5161 0.7598 0.2494; 0.4833 0.4919 0.0008; 0.4835 0.4929 0.4993; 0.5164 0.2574 0.7513; 0.5150 0.2593 0.2508; 0.2657 0.9892 0.7505; 0.2666 0.9910 0.2498; 0.2347 0.7569 0.9986; 0.2325 0.7585 0.4984; 0.2671 0.4892 0.7496; 0.2662 0.4924 0.2515; 0.2333 0.2610 0.0029; 0.2348 0.2579 0.4992", "Nb": "0.7667 0.4905 0.7520", "O": "0.8628 0.8458 0.8683; 0.8827 0.8538 0.6229; 0.8672 0.8558 0.3766; 0.8738 0.8466 0.1306; 0.9310 0.5823 0.8112; 0.8128 0.5866 0.5759; 0.9324 0.5900 0.3216; 0.8151 0.5871 0.0660; 0.8607 0.3583 0.8718; 0.8824 0.3559 0.6260; 0.8656 0.3564 0.3756; 0.8828 0.3565 0.1245; 0.9282 0.0919 0.8024; 0.8123 0.0867 0.5627; 0.9346 0.0896 0.3172; 0.8065 0.0941 0.0761; 0.6169 0.8877 0.8743; 0.6321 0.8940 0.6240; 0.6163 0.8943 0.3755; 0.6309 0.8975 0.1249; 0.6866 0.6481 0.8128; 0.5652 0.6614 0.5673; 0.6844 0.6608 0.3186; 0.5677 0.6605 0.0680; 0.6189 0.3980 0.8729; 0.6388 0.3976 0.6290; 0.6163 0.3958 0.3766; 0.6312 0.3954 0.1257; 0.6807 0.1576 0.8219; 0.5652 0.1628 0.5699; 0.6815 0.1617 0.3200; 0.5603 0.1641 0.0674; 0.3688 0.8532 0.8742; 0.3828 0.8544 0.6246; 0.3665 0.8553 0.3749; 0.3857 0.8554 0.1241; 0.4346 0.5897 0.8195; 0.3156 0.5897 0.5692; 0.4342 0.5905 0.3196; 0.3179 0.5898 0.0700; 0.3683 0.3545 0.8747; 0.3861 0.3554 0.6244; 0.3669 0.3558 0.3752; 0.3814 0.3556 0.1258; 0.4333 0.0879 0.8174; 0.3156 0.0888 0.5691; 0.4343 0.0895 0.3199; 0.3144 0.0877 0.0677; 0.1250 0.8855 0.8672; 0.1320 0.8945 0.6225; 0.1158 0.8955 0.3747; 0.1409 0.8854 0.1298; 0.1810 0.6529 0.8194; 0.0646 0.6600 0.5676; 0.1825 0.6600 0.3198; 0.0625 0.6623 0.0651; 0.1159 0.3921 0.8756; 0.1345 0.3943 0.6250; 0.1171 0.3957 0.3767; 0.1328 0.4052 0.1264; 0.1808 0.1562 0.8230; 0.0656 0.1625 0.5666; 0.1853 0.1612 0.3200; 0.0703 0.1765 0.0762"}}, "run_times": ["one phase's search with PET-MAD, and its r²SCAN+rVV10 relaxations in our DFT code, 6 runs (96 atoms): 186 to 857 s each on 8 vCPUs (AMD EPYC).", "r²SCAN+rVV10 relaxations and responses to fields and strains, for 3 phases, in our DFT code (96 atoms): 5,665 s on 16 vCPUs (AMD EPYC).", "the phases relaxed again in r²SCAN, in our DFT code, with steps from PET-MAD (96 atoms): 283 s on 8 vCPUs (AMD EPYC).", "r²SCAN relaxations and responses to fields and strains, for 3 phases, in our DFT code (96 atoms): 2,400 s on 16 vCPUs (AMD EPYC).", "the phases relaxed again in PBEsol, in our DFT code, with steps from PET-MAD (96 atoms): 187 s on 8 vCPUs (AMD EPYC).", "PBEsol relaxations and responses to fields and strains, for 3 phases, in our DFT code (96 atoms): 1,868 s on 16 vCPUs (AMD EPYC).", "the phases relaxed again in LDA, in our DFT code, with steps from PET-MAD (96 atoms): 221 s on 8 vCPUs (AMD EPYC).", "LDA relaxations and responses to fields and strains, for 3 phases, in our DFT code (96 atoms): 2,092 s on 16 vCPUs (Intel Xeon).", "HSE06 relaxations and responses to fields and strains, for 3 phases, in our DFT code (96 atoms): 605 s on one H200."]}